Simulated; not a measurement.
{"formula": "ScNbCo2Bi2", "space_group": "Pmn2_1", "property": "relaxed structure and formation energy", "method": {"name": "r²SCAN", "program": "dft", "known_error": "On compounds other than oxides and halides in our tests, it missed measured formation enthalpies by 0.06 eV per atom and volumes by 1.6% on average. Its competing phases and elements may have used one too. Put on one zero, their energies agreed within 0.13 meV per atom in nine of ten, but about one magnetic run in fifty ended in another state."}, "notes": ["A learned potential took the relaxation's first steps, and DFT finished it. No distortion of lower symmetry was looked for, except any that an order of spins or orbitals brings, so the crystal may be unstable against one.", "The values with spin–orbit coupling rest on a further run, with no atom moved. All the others leave it out. In our tests on four compounds of Pb, formation energies lay 0.12 eV per atom below measured enthalpies on average without the coupling, and 0.03 below with it.", "The hull is built from a list of measured and predicted phases of these elements, in the same method. Most of those were relaxed by a learned potential and then loosely by DFT, which in a few left the potential's cell as it was.", "In our tests the cohesive energies of 22 transition metals missed by 0.4 eV per atom on average, and a compound carries its elements' errors in proportion.", "Without spin–orbit coupling, which lowers free atoms of Tl, Pb, Bi and Po, the cohesive energy is too high.", "A label such as Co1 counts that element's sites, in the structure's order.", "Our list of phases has no other structure of this formula, so none was compared.", "r²SCAN puts the magnetic metals Cr, Fe and Co too low in energy beside many of their compounds, so one that has been made can seem unstable, most of all where that element is among its competing phases. In our tests, the formation energies of CoSb, Co₂P, Zr₂Co, HfCo₂, FeGe, FeSi and Cr₃Si lay about 0.1 to 0.2 eV per atom above measured ones, but those of Pt's alloys with Cr or Fe (CrPt₃, FePt, FePt₃ and Fe₃Pt) lay about as far below."], "caution": "Some of these results are doubtful; see the notes after them.", "values": {"formation_energy_eV_per_atom": -0.269, "energy_above_hull_meV_per_atom": 57, "cohesive_energy_eV_per_atom": 4.35, "band_gap_eV": 0.86, "gap_is_direct": false, "least_direct_gap_eV": 0.91, "density_g_per_cm3": 9.82, "volume_Å3_per_atom": 18.98, "magnetic_order": "none", "formation_energy_with_spin_orbit_eV_per_atom": -0.223, "band_gap_with_spin_orbit_eV": 0.86, "least_direct_gap_with_spin_orbit_eV": 0.91, "dimensions_of_bonding": 3, "is_polar": true, "nearest_neighbours_Å": {"Nb–Co": 2.41, "Co–Bi": 2.58, "Sc–Co": 2.67}, "neighbours": {"Sc": "4 Co (2 at 2.67, 1 at 2.75 and 1 at 2.84 Å) and 6 Bi (2 at 3.03, 2 at 3.04 and 2 at 3.05 Å)", "Nb": "4 Co (1 at 2.41, 1 at 2.58 and 2 at 2.63 Å) and 6 Bi (1 at 3.04, 3 at 3.07 and 2 at 3.08 Å)", "Co1": "4 Bi (1 at 2.58, 1 at 2.65 and 2 at 2.66 Å), 3 Nb (1 at 2.58 and 2 at 2.63 Å) and 1 Sc at 2.84 Å", "Co2": "1 Nb at 2.41 Å, 4 Bi (1 at 2.63, 2 at 2.64 and 1 at 2.76 Å) and 3 Sc (2 at 2.67 and 1 at 2.75 Å)", "Bi1": "4 Co (2 at 2.64, 1 at 2.65 and 1 at 2.76 Å), 4 Sc (2 at 3.03 and 2 at 3.05 Å) and 2 Nb at 3.08 Å", "Bi2": "4 Co (1 at 2.58, 1 at 2.63 and 2 at 2.66 Å), 2 Sc at 3.04 Å and 4 Nb (1 at 3.04 and 3 at 3.07 Å)"}, "lowest_mixture_of_other_formulas": [{"formula": "ScBi", "space_group": "P6_3/mmc", "share_of_atoms": 0.333, "formation_energy_eV_per_atom": -0.85, "structure_is_from": "our own calculations"}, {"formula": "NbCo", "space_group": "Pm-3m", "share_of_atoms": 0.333, "formation_energy_eV_per_atom": -0.127, "structure_is_from": "the Materials Project"}, {"formula": "Bi", "share_of_atoms": 0.167}, {"formula": "Co", "share_of_atoms": 0.167}], "energy_above_that_mixture_meV_per_atom": 57}, "structure": {"cell": {"a": 4.323, "b": 8.624, "c": 6.109}, "sites": [["Sc", "2a", 0, 0.1251, 0], ["Nb", "2a", 0, 0.6251, 0.0271], ["Co", "2a", 0, 0.3864, 0.2817], ["Co", "2a", 0, 0.8574, 0.2451], ["Bi", "2a", 0, 0.1213, 0.5], ["Bi", "2a", 0, 0.6283, 0.5297]], "relaxed_in": "r²SCAN", "before_relaxation": {"source": "a calculated one from the Open Quantum Materials Database", "space_group": "Pmn2_1", "cell": {"a": 4.341, "b": 8.672, "c": 6.145}, "sites": [["Sc", "2a", 0, 0.1255, 0], ["Nb", "2a", 0, 0.625, 0.0228], ["Co", "2a", 0, 0.3857, 0.2781], ["Co", "2a", 0, 0.8594, 0.2451], ["Bi", "2a", 0, 0.1208, 0.4988], ["Bi", "2a", 0, 0.6285, 0.5262]]}}, "notes_on_the_results": {"notes": ["The formation energy is relative to hcp Sc (ferromagnetic in r²SCAN, unlike the real metal; the moments lower it by about 40 meV per atom), bcc Nb, ferromagnetic fcc Co (lower in r²SCAN than its usual form) and rhombohedral Bi.", "No moments survive from a start with parallel spins.", "The band gap is indirect, from Γ to the zone-boundary point k = (0.5, 0, 0). The least direct gap lies at Γ. Here k is in the reciprocal axes of the conventional cell.", "Spin–orbit coupling narrows the gap in r²SCAN little, if at all. In our tests on such compounds of Pb, Bi or Po, that gap was typically 20 to 30% narrower than HSE06's, which may itself be too wide."]}, "run_times": {"relaxation_and_ground_state": ["The learned potential PET-OMat, first guess at the structure, which DFT may not use (12 atoms): 7 s on 4 vCPUs (Intel Xeon).", "r²SCAN single point, 4 runs (12 atoms): from 19 s (48 k-points) to 49 s (256 k-points) on 4 vCPUs (AMD EPYC), summing to 2.5 min.", "r²SCAN relaxation (12 atoms, 90 k-points, 5 steps): 17 s on 16 vCPUs (AMD EPYC).", "r²SCAN single point with band energies (12 atoms, 108 k-points, bands at 126 k-points): 32 s on 16 vCPUs (AMD EPYC).", "r²SCAN single point with band energies, 2 runs (12 atoms, 108 k-points): 31 s (bands at 6 k-points) and 34 s (bands at 14 k-points) on 4 vCPUs (AMD EPYC).", "r²SCAN+SOC single point with band energies (12 atoms, 48 k-points, bands at 13 k-points): 31 s on 16 vCPUs (AMD EPYC).", "Together these used 36 vCPU-minutes."]}}